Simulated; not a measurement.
{"formula": "C7H5F2NO2", "space_group": "P2_12_12_1", "property": "relaxed structure and formation energy", "method": {"name": "r²SCAN+rVV10", "program": "dft", "known_error": "On molecular and organic crystals with hydrogen in our tests, none with a Hubbard U, it put 14 formation energies 0.1 eV per atom below their measured enthalpies, and made volumes 5% too small, on average. Its competing phases and elements may have used any of our builds. Put on one zero, their energies agreed within 0.13 meV per atom in nine of ten, but about one magnetic run in fifty ended in another state."}, "notes": ["The hull is built from a list of measured and predicted phases of these elements, in the same method. Most of those were relaxed by a learned potential and then loosely by DFT, which in a few left the potential's cell as it was.", "The formation energy leaves out zero-point energy, which matters with so much hydrogen, and in our tests those of compounds rich in N–H bonds lay 0.06 to 0.19 eV per atom below their measured enthalpies.", "The cohesive energy is relative to free atoms, and not to free molecules.", "An organic compound can lie far above the hull and still keep, since its bonds change only over high barriers.", "The groups are judged by their atoms' distances, and leave out bonds to metals.", "A label such as C1 counts that element's sites, in the structure's order.", "The formation energy is relative to graphite, H₂ molecules, O₂ molecules, N₂ molecules and F₂ molecules.", "Our list of phases has no other structure of this formula, so none was compared.", "In a crystal of molecules, the gap in r²SCAN+rVV10 was typically 35 to 45% narrower than by G₀W₀ in our tests."], "caution": "Some of these results are doubtful; see the notes after them.", "structure": {"cell": {"a": 5.053, "b": 5.439, "c": 23.953}, "sites": [["C", "4a", 0.0328, 0.1201, 0.1493], ["C", "4a", -0.0244, 0.4509, 0.3936], ["C", "4a", 0.1388, 0.7319, 0.8499], ["C", "4a", 0.1512, 0.6136, 0.3079], ["C", "4a", 0.1523, 0.5627, 0.8068], ["C", "4a", 0.1759, 0.2739, 0.3931], ["C", "4a", 0.2083, 0.1019, 0.4406], ["H", "4a", -0.044, 0.7401, 0.5148], ["H", "4a", -0.0164, 0.8689, 0.8505], ["H", "4a", 0.0124, 0.5641, 0.7725], ["H", "4a", 0.1674, 0.9659, 0.0728], ["H", "4a", 0.2001, 0.5738, 0.0473], ["O", "4a", 0.0683, 0.9617, 0.9574], ["O", "4a", 0.0017, 0.9183, 0.5166], ["N", "4a", -0.0141, 0.0199, 0.4641], ["F", "4a", 0.1338, 0.7812, 0.267], ["F", "4a", 0.2188, 0.2963, 0.15]], "relaxed_in": "r²SCAN+rVV10", "before_relaxation": {"source": "a measured one from the Crystallography Open Database", "space_group": "P2_12_12_1", "cell": {"a": 4.998, "b": 5.516, "c": 26.418}, "sites": [["C", "4a", 0.0053, 0.0531, 0.1497], ["C", "4a", 0.0132, 0.4165, 0.3937], ["C", "4a", 0.1353, 0.8074, 0.854], ["C", "4a", 0.1594, 0.5094, 0.3096], ["C", "4a", 0.1616, 0.6711, 0.8107], ["C", "4a", 0.1997, 0.2329, 0.3957], ["C", "4a", 0.24, 0.0832, 0.4422], ["H", "4a", 0.0052, 0.7933, 0.5157], ["H", "4a", 0.0056, 0.9281, 0.8555], ["H", "4a", 0.0561, 0.7039, 0.7826], ["H", "4a", 0.098, 0.9475, 0.0788], ["H", "4a", 0.133, 0.559, 0.0379], ["O", "4a", 0.0361, 0.9864, 0.9555], ["O", "4a", 0.0457, 0.9373, 0.5161], ["N", "4a", 0.0214, 0.0314, 0.4679], ["F", "4a", 0.1335, 0.6524, 0.2688], ["F", "4a", 0.1829, 0.2355, 0.1529]]}}, "values": {"formation_energy_eV_per_atom": -0.421, "energy_above_hull_meV_per_atom": 380, "cohesive_energy_eV_per_atom": 5.0, "band_gap_eV": 3.92, "gap_is_direct": false, "least_direct_gap_eV": 4.0, "density_g_per_cm3": 1.75, "volume_Å3_per_atom": 9.68, "magnetic_order": "none", "covalent_groups_of_non_metals_per_formula_unit": {"C7H5F2NO2": 1}, "dimensions_of_bonding": 0, "is_polar": false, "nearest_neighbours_Å": {"H–O": 1.0, "H–N": 1.02, "C–H": 1.08, "C–O": 1.25, "C–F": 1.34, "C–C": 1.38}, "neighbours": {"C1 and C4": "1 F at 1.34 Å and 2 C at 1.38 to 1.39 Å", "C2, C3 and C5": "1 H at 1.08 to 1.09 Å and 2 C at 1.38 to 1.40 Å (C–C–C 118 to 120°)", "C6": "3 C (2 at 1.40 and 1 at 1.48 Å)", "C7": "1 O at 1.25 Å, 1 N at 1.33 Å and 1 C at 1.48 Å", "H1": "1 O at 1.00 Å, facing 1 O at 1.66 Å (O–H···O 152°)", "H2, H3 and H4": "1 C at 1.08 to 1.09 Å", "H5": "1 N at 1.02 Å, facing 1 O at 1.87 Å (N–H···O 150°)", "O1": "1 C at 1.25 Å", "O2": "1 H at 1.00 Å and 1 N at 1.38 Å", "N": "1 H at 1.02 Å, 1 C at 1.33 Å and 1 O at 1.38 Å (C–N–O 118°)", "F1 and F2": "1 C at 1.34 Å"}, "lowest_mixture_of_other_formulas": [{"formula": "NH4HF2", "space_group": "Pmna", "share_of_atoms": 0.471, "formation_energy_eV_per_atom": -1.183, "structure_is_from": "the Materials Project"}, {"formula": "C", "share_of_atoms": 0.353}, {"formula": "CO2", "space_group": "Pa-3", "share_of_atoms": 0.176, "formation_energy_eV_per_atom": -1.384, "structure_is_from": "the Materials Project"}], "energy_above_that_mixture_meV_per_atom": 380}, "measured": ["The calculation began from the structure of COD 2206557 (Shang et al., Acta Crystallographica E, 2005, doi:10.1107/S1600536805020179)."], "notes_on_the_results": {"notes": ["DFT reaches this structure both by itself and after a learned potential has taken the relaxation's first steps. No distortion of lower symmetry was looked for, except any that an order of spins or orbitals brings, so the crystal may be unstable against one.", "The crystal's relaxation moved far from the starting structure.", "Its volume ends 10% smaller and its cell's c ends 9% shorter than in the measured structure from which it began. The calculation leaves out thermal and zero-point expansion.", "The strongest bonds, judged by their lengths, form separate C₇H₅O₂NF₂ groups, and the shortest contact between those is H–O at 1.66 Å. Between atoms other than H it is O–O at 2.58 Å.", "No moments survive from a start with parallel spins.", "The band gap is indirect, from a point near k = (0, 0.37, 0) to the zone-boundary point k = (0.5, 0.5, 0). The least direct gap lies at a point near k = (0.45, 0.47, 0.09). Here k is in the reciprocal axes of the conventional cell."]}, "run_times": {"relaxation_and_ground_state": ["The learned potential PET-MAD, first guess at the structure, which DFT may not use (68 atoms): 37 s on 4 vCPUs (AMD EPYC).", "r²SCAN+rVV10 single point, 2 runs (68 atoms, 18 k-points, spin-polarised): 37 to 49 s each on 16 vCPUs (Intel Xeon).", "r²SCAN+rVV10 relaxation, 5 runs (68 atoms): from 15 s (12 k-points, 2 steps) to 52 s (12 k-points, 12 steps) on 16 vCPUs, summing to 2.6 min.", "r²SCAN+rVV10 single point with band energies, 5 runs (68 atoms, 18 k-points): from 31 s (bands at 60 k-points) to 1.7 min (bands at 32 k-points) on 16 vCPUs, summing to 5.1 min.", "Together these used 2.5 vCPU-hours."]}}